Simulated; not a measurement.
{"formula": "LiMgAlH6", "space_group": "P4_2nm", "property": "refractive index and optical absorption", "method": {"name": "r²SCAN by independent particles, moved to HSE06's gap, without excitons, local fields, phonons or spin–orbit coupling", "program": "dft", "known_error": "In our tests on 54 crystals with direct gaps over 1.2 eV, it missed the refractive index measured below the gap by 3% on average, while Abbe numbers were about a quarter too high, and absorption near the edge was often only half the measured."}, "notes": ["The remaining notes are on the crystal's structure and ground state.", "The gap in r²SCAN is typically 20 to 30% too narrow, by our tests."], "values": {"refractive_index_at_long_wavelengths": 1.89, "electronic_permittivity": 3.56, "refractive_index_at_589_nm": 1.94, "refractive_index_at_589_nm_by_polarisation": {"across c": 1.93, "along c": 1.95}, "birefringence_at_long_wavelengths": 0.011, "birefringence_at_589_nm": 0.011, "abbe_number": 26, "onset_of_direct_absorption_at_1_per_μm_eV": 5.44, "onset_above_band_gap_eV": 0.68, "onset_of_direct_absorption_at_10_per_μm_eV": 5.7, "direct_absorption_at_589_nm_per_μm": 0, "efficiency_of_an_ideal_solar_cell_0.5_μm_thick_by_direct_absorption_percent": 0.0}, "structure": {"cell": {"a": 4.337, "c": 8.481}, "sites": [["Li", "2a", 0, 0, 0], ["Mg", "2a", 0, 0, 0.3331], ["Al", "2a", 0, 0, 0.6693], ["H", "4c", 0.1885, 0.1885, 0.8213], ["H", "4c", 0.1894, 0.1894, 0.5171], ["H", "4c", 0.2165, 0.2165, 0.1695]], "relaxed_in": "r²SCAN", "starting_structure": "a calculated one from the Alexandria database"}, "ground_state": {"method": "r²SCAN", "program": "dft", "energy_above_hull_meV_per_atom": 9, "magnetic_order": "none"}, "notes_on_the_results": {"notes": ["Every transition is moved up by 0.49 eV, which makes the least direct gap 4.96 eV, as in HSE06. The band gap in HSE06 is 4.76 eV, and without phonons nothing is absorbed between the two.", "The transition across r²SCAN's least direct gap, at Γ, is forbidden or nearly so: its Kane energy 2|p|²/m is under 0.01 eV. The first transition at that point whose mean Kane energy is 1 eV or more lies 1.20 eV higher.", "Direct absorption that is under 1 per μm, but can still matter in a thick piece, begins at the least direct gap of 4.96 eV.", "The polarisations' onsets lie close together: their spread, from where one reaches 1 per μm to where all do, is 0.03 eV.", "Up to 12 eV, the mean ε₂, smoothed by 0.1 eV, has a peak of 8.7 at 7.3 eV.", "The onsets share the error of HSE06's gap. In our tests on crystals other than halides to which it gave 4 to 6 eV, HSE06 missed 14 measured band gaps by 0.4 eV on average, nearly always too narrow, and 28 edges of absorption by as much, either way.", "The remaining notes are on the crystal's structure and ground state.", "The crystal lies 9 meV per atom above another structure of this formula, one from the Materials Project in space group P321."]}, "run_times": {"this_property": ["HSE06 single point with band energies (18 atoms, 75 k-points, bands at 6 k-points): 17 s on 16 vCPUs (Intel Xeon).", "r²SCAN single point with independent-particle optics (18 atoms, 100 k-points, 50-point k-mesh for the optics, 64 bands, k·p interpolation between the k-points): 67 s on 4 vCPUs (Intel Xeon).", "r²SCAN single point with independent-particle optics (18 atoms, 100 k-points, 1 k-point for the optics, 27 empty bands): 14 s on 4 vCPUs (Intel Xeon).", "Together these used 9.9 vCPU-minutes."]}}